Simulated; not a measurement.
{"material": "amorphous P₁₄Se₈₆", "family": "selector and phase-change alloys", "design": {"base": "Se", "second": "P", "second_percent": 14, "third": null, "third_percent": 0, "fourth": null, "fourth_percent": 0}, "nominal_atomic_percent": {"P": 14.0, "Se": 86.0}, "method": "One cell of this glass, which learned potentials quenched from the melt and DFT then relaxed. One cell's values scatter about the glass's. The melts were cooled under a load, which was chosen to bring six trial glasses near their measured densities. So fast a quench leaves more disorder than a real glass has, and the composition may really crystallise or unmix. VASP then calculated the cells in r²SCAN+rVV10 at one k-point, without spin. A cell counts as relaxed if no force is over 0.15 eV/Å. A learned potential proposes how the ions follow a strain or a field, and directions in which it slides are pinned. That can leave one cell's modulus a fifth too high. The moduli are Voigt's averages, an upper bound. Neighbours are counted within 0.4 Å of the sum of their covalent radii but not across four-membered rings, and their means are over the atoms. The mean bond length averages each kind of bond's median. The formation energy is from the elements' crystals and molecules, whose runs had their own cutoff and k-meshes, with no correction. The electrons' responses are plain r²SCAN's. The spectrum is of independent electrons on a finer mesh, with the empty bands raised by HSE06's shift. Tauc's line is fitted where α is 100,000 to 400,000 per cm. The index is at 1550 nm, from that spectrum alone. The index leaves out the defects' absorption, below the Tauc gap or under 0.25 eV in r²SCAN. A nearly gapless cell's index can be a fifth from the others'.", "check_against_measurements": {"summary": "Against measurements on chalcogenide films and glasses, this method's mean error, and its root-mean-square error in a change, were: density 3% low and 4% (32 cases, and 1 with no value); Young's modulus 14% low and 20% (32 cases); index 7% high and 11% (18 cases); dielectric constant κ 4% high and 24% (8 cases, and 2 with no value); Tauc gap 22% low and 29% (27 cases). Over amorphous materials of all sorts, they were 1% high and 2% for 50 bond lengths, and 1% high and 13% for 53 coordination numbers. Between like materials the Tauc gap did no better than predicting no change. There were too few cases to judge dielectric constant κ. No formation energy or thermal conductivity was compared.", "properties": {"density": {"bar": "met", "least_change_taken_as_resolved": "10%"}, "Young's modulus": {"bar": "missed, with an error in a change of 20%, against a bar of 13% and 44% for predicting no change", "least_change_taken_as_resolved": "22%"}, "refractive index": {"bar": "missed, with an error in a change of 11%, against a bar of 3.5% and 22% for predicting no change", "least_change_taken_as_resolved": "13%"}, "mean bond length": {"bar": "missed, with an error in a change of 2.7% among films, against a bar of 2% and 22% for predicting no change", "least_change_taken_as_resolved": "4%"}, "mean coordination number": {"bar": "missed, with an error in a change of 13% (15% among films), against a bar of 10% and 69% for predicting no change", "least_change_taken_as_resolved": "17%"}}, "failed": {"Tauc gap, between like materials": "an error in a change of 29%, against a bar of 9% and 24% for predicting no change"}}, "atoms_in_the_cell": {"P": 14, "Se": 86}, "density_g_per_cm3": 4.077, "youngs_modulus_gpa": 15.145, "mean_coordination": 2.14, "mean_bond_length_angstrom": 2.329, "formation_energy_ev_per_atom": 0.077, "static_dielectric_constant": 9.265, "refractive_index": 2.759, "tauc_gap_ev": 1.358, "bulk_modulus_gpa": 12.165, "shear_modulus_gpa": 5.859, "electronic_dielectric_constant": 7.455, "hse06_gap_between_levels_at_gamma_ev": 1.379, "failures": [], "structure_from_the_learned_potential": {"cubic_cell_side_angstrom": 14.425, "positions_angstrom": {"P": [[12.355, 4.29, 7.471], [3.584, 11.685, 9.125], [12.173, 7.918, 1.932], [5.606, 0.291, 0.651], [6.389, 6.46, 0.418], [0.477, 4.754, 0.377], [7.158, 2.918, 9.161], [3.245, 8.922, 10.745], [3.164, 1.101, 12.812], [14.296, 12.199, 1.119], [9.921, 7.723, 4.05], [0.695, 1.002, 1.053], [5.949, 4.127, 11.923], [9.142, 5.766, 6.832]], "Se": [[6.738, 10.985, 5.862], [5.849, 14.269, 8.246], [14.098, 13.708, 6.107], [12.089, 2.709, 10.592], [3.179, 2.878, 5.314], [2.487, 11.799, 5.335], [14.359, 7.276, 2.599], [8.058, 3.943, 11.021], [6.695, 9.759, 1.484], [11.755, 0.604, 11.491], [7.399, 9.237, 10.559], [3.956, 3.123, 7.541], [3.598, 10.312, 3.886], [11.549, 4.836, 13.725], [11.185, 13.34, 7.961], [12.986, 2.256, 8.431], [2.558, 2.211, 1.771], [12.321, 12.532, 2.179], [0.029, 8.362, 6.314], [1.63, 9.923, 14.26], [10.28, 1.269, 2.683], [0.286, 10.854, 8.829], [6.428, 7.194, 9.791], [10.107, 11.606, 5.95], [14.204, 4.939, 2.544], [3.189, 0.569, 5.021], [3.642, 9.47, 8.551], [13.485, 3.581, 13.523], [0.758, 10.328, 2.066], [10.829, 6.206, 2.482], [4.283, 13.656, 13.511], [9.448, 0.301, 10.841], [0.053, 11.659, 5.116], [11.61, 13.717, 0.239], [13.126, 9.207, 8.032], [8.951, 13.852, 3.348], [13.093, 5.9, 8.881], [12.066, 8.812, 0.035], [10.781, 7.16, 6.136], [11.172, 9.38, 10.968], [7.432, 7.273, 6.454], [4.351, 6.025, 4.845], [3.079, 11.146, 11.311], [9.594, 13.933, 5.685], [14.169, 0.956, 4.33], [1.022, 6.369, 7.043], [5.574, 5.839, 6.826], [9.472, 9.158, 9.453], [6.399, 4.244, 14.141], [11.494, 9.327, 3.597], [5.431, 0.106, 4.297], [1.514, 13.508, 2.001], [8.552, 10.722, 4.338], [13.973, 4.458, 5.892], [12.56, 2.493, 4.815], [2.203, 3.518, 9.044], [13.559, 12.499, 9.97], [10.929, 5.862, 9.995], [5.877, 12.074, 9.009], [3.097, 0.274, 10.669], [11.582, 12.02, 13.025], [7.686, 13.872, 0.115], [1.051, 8.187, 10.735], [1.317, 1.403, 9.611], [1.375, 6.154, 11.813], [11.524, 6.935, 11.949], [9.641, 12.751, 9.579], [8.646, 1.436, 13.835], [8.384, 7.004, 13.915], [0.934, 0.708, 13.249], [5.231, 9.333, 5.267], [9.031, 2.157, 8.094], [9.344, 4.301, 5.073], [5.11, 13.263, 2.366], [7.224, 5.831, 2.482], [8.774, 2.591, 1.483], [3.611, 8.716, 14.382], [0.786, 6.845, 14.07], [5.452, 4.579, 3.361], [5.137, 6.266, 11.475], [2.575, 3.977, 0.229], [8.736, 9.141, 0.555], [13.802, 11.86, 12.278], [8.082, 2.526, 5.957], [6.457, 1.003, 10.243], [5.341, 10.304, 14.06]]}}, "structure_relaxed_by_dft": {"cubic_cell_side_angstrom": 14.33, "positions_angstrom": {"P": [[12.288, 4.219, 7.142], [3.91, 11.362, 9.131], [12.041, 7.948, 1.966], [5.937, 0.573, 0.309], [6.139, 6.165, 0.307], [0.361, 4.638, 0.362], [7.096, 2.573, 9.184], [3.233, 8.667, 10.841], [3.342, 0.898, 12.543], [0.061, 12.245, 1.285], [9.727, 7.89, 4.026], [0.96, 0.912, 0.884], [5.7, 3.611, 11.859], [8.617, 6.157, 6.801]], "Se": [[5.991, 12.011, 5.319], [6.422, 13.626, 8.202], [0.036, 0.227, 5.77], [12.984, 2.881, 10.415], [3.019, 2.734, 5.272], [1.778, 11.467, 5.78], [14.248, 7.3, 2.549], [7.86, 3.615, 11.106], [6.578, 9.27, 1.538], [12.369, 0.834, 11.369], [7.001, 8.688, 10.79], [3.869, 3.194, 7.446], [3.068, 10.271, 4.051], [11.338, 4.625, 13.798], [11.564, 12.787, 8.007], [12.718, 2.185, 8.15], [2.753, 2.18, 1.542], [12.356, 12.681, 2.183], [0.388, 8.426, 6.346], [1.571, 9.952, 0.069], [10.534, 1.247, 2.726], [0.481, 10.649, 8.973], [6.355, 6.626, 9.74], [9.609, 11.138, 5.896], [14.103, 4.969, 2.539], [3.81, 0.573, 4.908], [3.739, 9.121, 8.641], [13.209, 3.266, 13.687], [0.602, 10.288, 2.303], [10.714, 6.263, 2.662], [4.737, 13.553, 13.227], [10.046, 0.649, 10.709], [13.975, 12.238, 5.313], [11.834, 13.743, 0.113], [13.124, 9.429, 7.694], [9.22, 13.823, 3.292], [12.612, 5.763, 8.771], [11.874, 8.667, 0.0], [10.399, 7.445, 6.198], [10.772, 9.154, 10.92], [7.045, 7.74, 6.241], [4.091, 6.263, 4.532], [3.134, 10.929, 11.293], [10.513, 13.363, 5.926], [13.741, 1.721, 4.102], [1.049, 6.343, 7.254], [5.103, 6.439, 6.632], [8.958, 9.029, 9.51], [5.98, 3.925, 14.091], [11.338, 9.459, 3.529], [5.986, 0.724, 3.881], [1.692, 13.531, 2.239], [7.934, 11.123, 4.285], [14.21, 4.763, 5.971], [11.603, 2.484, 4.681], [2.065, 3.094, 8.906], [13.818, 12.281, 10.245], [10.46, 5.601, 9.854], [6.23, 11.513, 9.198], [3.482, 0.056, 10.393], [11.296, 12.0, 12.985], [8.033, 0.018, 13.971], [0.989, 8.012, 10.646], [1.584, 0.811, 9.268], [1.142, 5.871, 11.604], [11.142, 6.719, 11.752], [10.003, 12.827, 9.718], [9.199, 2.13, 14.075], [8.21, 6.524, 13.794], [1.228, 0.197, 13.041], [4.72, 10.07, 5.712], [8.967, 2.25, 7.892], [8.88, 4.673, 5.071], [5.578, 13.552, 2.121], [6.978, 5.587, 2.372], [8.908, 2.859, 1.925], [3.378, 8.531, 14.268], [0.49, 6.674, 13.794], [5.188, 4.494, 3.452], [4.79, 5.657, 11.121], [2.506, 3.991, 0.062], [8.542, 8.749, 0.44], [13.336, 11.097, 12.296], [7.755, 2.793, 5.932], [6.95, 0.542, 10.203], [5.155, 10.099, 14.174]]}}, "run_times": ["melt and quench on a learned NEP in LAMMPS, and an anneal on PET-MAD-S 1.6, 6 runs (100 atoms): 734 to 847 s each on 4 vCPUs (AMD EPYC, Intel Xeon).", "r²SCAN+rVV10 relaxation in VASP, 6 runs (100 atoms): 863 to 2,503 s each on 16 vCPUs (AMD EPYC, Intel Xeon).", "r²SCAN response to a field in VASP, 3 runs (100 atoms): 1,433 to 3,371 s each on 16 vCPUs (AMD EPYC, Intel Xeon).", "r²SCAN+rVV10 force constants in VASP, 3 runs (100 atoms): 424 to 480 s each on 16 vCPUs (AMD EPYC, Intel Xeon).", "r²SCAN+rVV10 elastic constants in VASP, 5 runs (100 atoms): 728 to 1,172 s each on 16 vCPUs (AMD EPYC).", "HSE06 levels in VASP, 4 runs (100 atoms): 138 to 292 s each on 16 vCPUs (AMD EPYC, Intel Xeon).", "r²SCAN optical spectrum in VASP, 4 runs (100 atoms): 401 to 782 s each on 16 vCPUs (AMD EPYC, Intel Xeon).", "r²SCAN response to a field in VASP, with no result: 135 s on 16 vCPUs (AMD EPYC).", "r²SCAN+rVV10 elastic constants in VASP, with no result: 246 s on 16 vCPUs (AMD EPYC)."]}